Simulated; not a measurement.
{"material": "Im-3m W(100) on P4/mbm Hf₃Ge₂(100)", "family": "joints between two conductors", "design": {"substrate": "Hf3Ge2", "film": "W", "fit": 1}, "method": "One abrupt interface between two stoichiometric slabs in vacuum, at 0 K, with the film strained to the substrate. Indices are on the axes of each space group's standard setting. Each crystal was relaxed beforehand in r²SCAN+rVV10 in VASP. The learned potential PET-MAD ranked its faces and endings, and with D3 chose the arrangement, and but for magnetic metals and some other magnets set the film's thinning and inner displacements and each slab's far face, which DFT holds as they are. r²SCAN+rVV10 in our DFT code (PAW, 480 eV, dipole correction) relaxed up to 6 Å on each side of the interface, and the same atoms of each slab alone, for up to three pairs of endings. The values are those of the pair with the highest work of separation less the cost of its two cuts, which is the potential's less what the bare slabs gain in DFT.", "check_against_measurements": {"summary": "The works were compared with published values for 30 pairs. The 6 pairs of solid elements, whose values rest on estimated surface energies, were 0.27 J/m² off (root mean square), but the 24 of a metal on a carbide, nitride or boride, mostly measured as liquid drops and then raised by 28% (the median by which the solid metals' calculated surface energies exceed their liquids' measured surface tensions), were 1.3 J/m² too high on average, and their differences hardly beat predicting none (1.15 against 1.26 J/m²). The work functions of 41 faces, nearly all of elements, were 0.31 eV off, and 0.11 eV too low on average. Works between other compounds, and the distance, are unchecked. About a fifth of the library was added after this comparison: most of its magnets, ordered alloys and semimetals, every crystal of over 24 atoms, and those with Pr, Nd or a noble gas.", "properties": {"work of separation": {"bar": "missed, with an error in a change of 1.18 J/m², against a bar of 0.45 and 1.44 for predicting no change", "least_change_taken_as_resolved": "1.45 J/m²"}, "contact potential": {"bar": "missed, with an error in a change of 0.41 eV, against a bar of 0.30 and 0.82 for predicting no change", "least_change_taken_as_resolved": "0.45 eV"}}}, "warnings": ["Nothing tests how far the two crystals would react in time, or whether this interface could be grown. Other faces, endings or oxygen contents can give very different values."], "caution": "Some of these results are doubtful; see the notes after them.", "substrate": {"formula": "Hf3Ge2", "space_group": "P4/mbm", "lattice_lengths_A": [7.088, 7.088, 3.684], "face": "(100)", "cells_in_the_ending": 1, "outer_planes_before_relaxing": "Hf, HfGe at 1.1 Å, HfGe at 2.5 Å", "on_the_relaxed_bare_face": "each element's outermost atom lies at a depth of 0.0 Å for Hf and 0.8 Å for Ge", "bare_work_function_eV": 3.39}, "film": {"formula": "W", "space_group": "Im-3m", "lattice_lengths_A": [3.159, 3.159, 3.159], "face": "(100)", "cells_in_the_ending": 1, "outer_planes_before_relaxing": "W, W at 1.6 Å", "note": "The lattice lengths are the unstrained crystal's, and the bare levels the strained film's.", "bare_work_function_eV": 4.18}, "fit": "5 cells of W(100) on 2 of Hf₃Ge₂(100), with [012] along [010], in 52.2 Å² and 80 atoms; the film is strained by +4.3% and +0.4% in the plane and −1.5% along its normal", "values": {"work_of_separation_J_per_m2": 5.09, "shortest_distance_across_A": 2.64, "contact_potential_eV": 0.79}, "standard_errors": {}, "definitions": {"work_of_separation_J_per_m2": "The energy to part the interface into two relaxed slabs, with the film still strained.", "shortest_distance_across_A": "The shortest distance between an atom of the substrate and one of the film.", "contact_potential_eV": "The film's work function less the substrate's, on the bare faces that join."}, "search": ["the learned potential PET-MAD, with D3's dispersion, relaxed 32 placings of 2 pairs of endings, and has a work of separation of 5.06 J/m² for this one", "Hf₃Ge₂ ends, before relaxing and in one cell of its face, in Hf, HfGe at 1.1 Å, HfGe at 2.5 Å"], "other_endings": ["in the same DFT with Hf₃Ge₂ ending in HfGe, HfGe at 1.6 Å, Hf at 2.6 Å, which ranks 0.67 J/m² behind: contact potential +0.04 eV and work of separation 4.41 J/m², with a bare work function of 4.14 eV for Hf₃Ge₂ and W–Ge nearest across (its joined cell's furthest atom, of Ge, moved 0.99 Å)"], "bonding": "shortest distance across 2.64 Å (W–Hf, the film's atom first); contacts within 1.17 times their covalent radii and 0.7 Å of both atoms' shortest: W–Hf 38.3 per nm² at 2.64–3.48 Å, W–Ge 11.5 per nm² at 2.65–3.07 Å", "structure": {"cell_A": [[0.0, 7.088, 0.0], [-7.368, 0.0, 0.0], [0.0, 0.0, 38.4]], "symbols": "Ge Hf Hf Ge Hf Ge Hf Hf Ge Hf Ge Hf Hf Ge Hf Ge Hf Hf Ge Hf Ge Hf Hf Ge Hf Ge Hf Hf Ge Hf Ge Hf Hf Ge Hf Ge Hf Hf Ge Hf W W W W W W W W W W W W W W W W W W W W W W W W W W W W W W W W W W W W W W W W", "substrate_atoms": 40, "positions_from_the_learned_potential_A": [[-3.68, 2.69, 6.52], [-1.84, 4.57, 6.95], [-1.84, 1.26, 7.92], [-3.68, 6.18, 8.11], [-3.68, 3.55, 9.17], [-3.68, 0.92, 10.04], [-1.84, 5.89, 10.29], [-1.84, 2.34, 11.46], [-3.68, 4.47, 11.74], [-3.68, 0.0, 12.67], [-3.68, 2.62, 13.59], [-1.84, 4.75, 13.87], [-1.84, 1.2, 14.99], [-3.68, 6.17, 15.28], [-3.63, 3.59, 16.26], [-3.67, 1.02, 17.12], [-1.9, 5.95, 17.42], [-1.72, 2.17, 19.03], [-3.56, 4.49, 19.13], [-4.1, 0.28, 19.65], [-7.37, 2.69, 6.52], [-5.53, 4.57, 6.95], [-5.53, 1.26, 7.92], [-0.0, 6.18, 8.11], [-7.37, 3.55, 9.17], [-7.37, 0.92, 10.04], [-5.53, 5.89, 10.29], [-5.53, 2.34, 11.46], [0.0, 4.47, 11.74], [0.0, 0.0, 12.67], [0.0, 2.62, 13.59], [-5.53, 4.75, 13.87], [-5.52, 1.21, 15.01], [-0.01, 6.16, 15.29], [-0.04, 3.52, 16.17], [-7.35, 0.94, 17.15], [-5.47, 5.77, 17.35], [-5.56, 2.55, 18.66], [-0.13, 4.32, 18.67], [-7.21, 6.72, 19.6], [-1.36, 2.04, 31.88], [-0.63, 4.17, 30.55], [-1.37, 2.04, 28.91], [-0.63, 4.17, 27.4], [-1.37, 2.04, 25.81], [-0.64, 4.17, 24.29], [-1.38, 2.08, 22.68], [-3.6, 2.74, 21.14], [-5.78, 3.46, 31.88], [-5.05, 5.59, 30.55], [-5.79, 3.46, 28.91], [-5.05, 5.59, 27.4], [-5.79, 3.46, 25.81], [-5.06, 5.59, 24.28], [-5.8, 3.46, 22.68], [-0.7, 4.2, 21.16], [-7.26, 6.29, 31.88], [-6.53, 1.34, 30.55], [-7.26, 6.3, 28.91], [-6.53, 1.33, 27.4], [-7.26, 6.29, 25.81], [-6.53, 1.33, 24.29], [-7.27, 6.31, 22.7], [-2.02, 7.01, 21.27], [-4.31, 0.62, 31.88], [-3.58, 2.75, 30.55], [-4.32, 0.63, 28.91], [-3.58, 2.75, 27.4], [-4.32, 0.62, 25.82], [-3.57, 2.74, 24.28], [-4.29, 0.59, 22.72], [-6.46, 1.44, 21.26], [-2.84, 4.88, 31.88], [-2.1, 7.01, 30.55], [-2.84, 4.88, 28.91], [-2.11, 7.0, 27.4], [-2.84, 4.88, 25.82], [-2.11, 7.01, 24.3], [-2.85, 4.86, 22.71], [-5.05, 5.43, 21.17]], "relaxed_positions_A": [[-3.68, 2.69, 6.52], [-1.84, 4.57, 6.95], [-1.84, 1.26, 7.92], [-3.68, 6.18, 8.11], [-3.68, 3.55, 9.17], [-3.68, 0.92, 10.04], [-1.84, 5.89, 10.29], [-1.84, 2.34, 11.46], [-3.68, 4.47, 11.74], [-3.68, 0.0, 12.67], [-3.68, 2.62, 13.59], [-1.84, 4.75, 13.87], [-1.83, 1.2, 15.02], [-3.68, 6.19, 15.27], [-3.68, 3.63, 16.27], [-3.67, 1.13, 17.16], [-1.98, 6.12, 17.4], [-1.65, 1.99, 19.29], [-3.12, 4.82, 19.71], [-4.35, 0.46, 19.63], [-7.37, 2.69, 6.52], [-5.53, 4.57, 6.95], [-5.53, 1.26, 7.92], [-0.0, 6.18, 8.11], [-7.37, 3.55, 9.17], [-7.37, 0.92, 10.04], [-5.53, 5.89, 10.29], [-5.53, 2.34, 11.46], [0.0, 4.47, 11.74], [0.0, 0.0, 12.67], [0.0, 2.62, 13.59], [-5.53, 4.75, 13.87], [-5.52, 1.18, 15.02], [-0.02, 6.18, 15.33], [0.07, 3.51, 16.19], [-7.15, 0.96, 17.34], [-5.45, 5.76, 17.35], [-5.61, 3.26, 19.34], [-0.53, 4.27, 18.56], [-7.26, 6.51, 19.7], [-1.42, 2.0, 31.98], [-0.69, 4.13, 30.64], [-1.43, 2.01, 29.0], [-0.69, 4.13, 27.49], [-1.43, 2.01, 25.9], [-0.69, 4.13, 24.36], [-1.43, 2.03, 22.76], [-3.62, 2.71, 21.29], [-5.84, 3.42, 31.98], [-5.11, 5.55, 30.64], [-5.85, 3.43, 29.0], [-5.11, 5.55, 27.49], [-5.84, 3.42, 25.9], [-5.11, 5.55, 24.38], [-5.84, 3.43, 22.77], [-0.72, 4.12, 21.22], [-7.31, 6.26, 31.98], [-6.58, 1.3, 30.64], [-7.32, 6.26, 29.0], [-6.58, 1.3, 27.49], [-7.32, 6.26, 25.91], [-6.58, 1.3, 24.39], [-7.34, 6.27, 22.79], [-2.16, 6.95, 21.26], [-4.37, 0.59, 31.98], [-3.63, 2.72, 30.64], [-4.37, 0.59, 29.0], [-3.64, 2.72, 27.49], [-4.37, 0.59, 25.91], [-3.63, 2.71, 24.37], [-4.37, 0.56, 22.8], [-6.57, 1.38, 21.33], [-2.89, 4.84, 31.98], [-2.16, 6.97, 30.64], [-2.9, 4.84, 29.0], [-2.16, 6.97, 27.49], [-2.9, 4.84, 25.89], [-2.16, 6.97, 24.38], [-2.89, 4.84, 22.77], [-5.13, 5.51, 21.28]], "largest_force_eV_per_A": 0.04}, "notes_on_the_results": {"warnings": ["The joined cell has rearranged, moving an atom of Hf in Hf₃Ge₂ by 1.2 Å, and another search could end elsewhere."]}, "run_times": ["structure search with the learned potential PET-MAD and D3 (80 atoms): 165 s on 16 vCPUs (AMD EPYC).", "r²SCAN+rVV10 relaxation of a slab in our DFT code, 5 runs (40 to 80 atoms): 37 to 296 s each on 16 vCPUs (AMD EPYC, Intel Xeon).", "r²SCAN+rVV10 single point of a slab in our DFT code, 5 runs (40 to 80 atoms): 24 to 406 s each on 16 vCPUs (AMD EPYC, Intel Xeon)."]}